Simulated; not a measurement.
{"formula": "Sc3Cu4Ga2", "space_group": "C2/m", "property": "orbital make-up of the electronic states", "method": {"name": "r²SCAN, with Löwdin's projections of the states", "program": "our DFT code", "known_error": "In our tests on 61 crystals, our DFT code and VASP agreed within 0.05 eV on a centre and 1 point on a share nine times in ten, but another choice of orbitals often changes a share by 10 to 60% of itself, and typically moves a centre by 0.1 eV, or by 0.3 for an early metal's d and 0.7 for a metal's p."}, "notes": ["Our DFT code projects the states on free atoms' orbitals, made orthogonal by Löwdin's method, and our own script averages over energy, so counts and shares are approximate.", "A shell's centre is the mean energy of the middle 80% of its filled states, over all its element's atoms, and its marks are the means around their 10% and 90% points. Its count includes its share of the bonds, so a formally empty shell has one too.", "Energies are from the Fermi level, and states are counted down to −12 eV, or −17 for Sc 3d, Ga 4s and Ga 4p. A shell may have gaps between its marks, so its centre is a mean and needn't be a level. Weight in a distant band can pull a mark far out, and the centre too.", "Densities of states are of both spins, and are converged to about 5%, except beside narrow peaks and in dips. Those at the Fermi level are averaged over about 0.1 eV, so beside a steep edge they take in its tail.", "The rest of the states lies in shells that aren't named, such as most elements' outer s, or in no orbital, as between the atoms. Most metals' empty p shells aren't projected on, so their neighbours' counts and shares take in part of that weight.", "The d shell of Sc is wide enough to take in part of the neighbours' states, so its weight in the filled states and at the Fermi level can be too high."], "values": {"filled_shells": {"Sc 3d": {"electrons_per_atom": 1.9, "centre_eV": -1.99, "lower_mark_eV": -5.1, "upper_mark_eV": -0.2}, "Cu 3d": {"electrons_per_atom": 9.7, "centre_eV": -3.29, "lower_mark_eV": -4.0, "upper_mark_eV": -2.5}, "Ga 4s": {"electrons_per_atom": 1.3, "centre_eV": -6.64, "lower_mark_eV": -8.5, "upper_mark_eV": -2.2}, "Ga 4p": {"electrons_per_atom": 2.9, "centre_eV": -2.52, "lower_mark_eV": -5.4, "upper_mark_eV": -0.4}}, "states_at_the_fermi_level_per_eV_per_atom": 0.47, "mean_states_per_eV_per_atom_in_ranges_from_the_fermi_level": {"−1.5 to 0 eV": 0.55, "−0.3 to 0 eV": 0.52, "0 to 0.3 eV": 0.47, "0 to 1.5 eV": 0.59}, "shares_at_the_fermi_level_percent": {"Sc 3d": 50, "Ga 4p": 22, "Cu 3d": 10, "Ga 4s": 1, "the rest": 17}, "states_at_the_fermi_level_per_eV_per_atom_of_its_element": {"Sc 3d": 0.71, "Cu 3d": 0.1, "Ga 4s": 0.021, "Ga 4p": 0.48}}, "structure": {"cell": {"a": 9.718, "b": 4.2, "c": 7.915, "beta": 116.52}, "sites": [["Sc", "2a", 0, 0, 0], ["Sc", "4i", 0.3464, 0, 0.3167], ["Cu", "4i", 0.0742, 0, 0.4072], ["Cu", "4i", 0.2732, 0, 0.9382], ["Ga", "4i", 0.3635, 0, 0.6975]], "relaxed_in": "r²SCAN", "starting_structure": "a calculated one from the Alexandria database"}, "ground_state": {"method": "r²SCAN", "program": "our DFT code", "energy_above_hull_meV_per_atom": 32, "magnetic_order": "none"}, "notes_on_the_results": {"notes": ["Within 1.5 eV of the Fermi level the density of states, per eV and atom and averaged over about 0.1 eV, is highest (0.92) at +0.70 eV. Within 1.5 eV of the Fermi level it is lowest (0.38) at −1.45 eV."]}, "run_times": {"this_property": ["Our DFT code, r²SCAN single point with density of states (9 atoms, 10×10×10 k-mesh, 18×18×18 k-mesh for the density of states): 89 s on 16 vCPUs (AMD EPYC)."]}}